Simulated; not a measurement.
{"formula": "YMg2Al", "space_group": "P4/mmm", "property": "Bader charges", "method": {"name": "r²SCAN, with Bader's analysis of the density", "program": "our DFT code", "known_error": "In our tests on over 100 crystals, our DFT code's and VASP's mean charges of an element differed by 0.01 e in the median, and by about 0.3 e at most, in perchlorates, where our DFT code's match a calculation with all the electrons."}, "notes": ["A Bader charge is not an oxidation state: in a salt it's usually smaller, and in an alloy it also counts how the atoms share the space.", "Our own script averages the atoms' charges, and gives any maximum of the density on a bond between two like atoms of a non-metal or metalloid to those atoms.", "Electrons between the atoms, as in an electride, count as an atom's unless the density has a maximum there."], "values": {"mean_charges_e": {"Y": 1.22, "Mg": 0.61, "Al": -2.43}, "mean_basin_volumes_Å3": {"Y": 19.3, "Mg": 15.2, "Al": 42.0}}, "structure": {"cell": {"a": 4.399, "c": 4.737}, "sites": [["Y", "1a", 0, 0, 0], ["Mg", "2e", 0, 0.5, 0.5], ["Al", "1c", 0.5, 0.5, 0]], "relaxed_in": "r²SCAN", "starting_structure": "a calculated one from the Alexandria database"}, "ground_state": {"method": "r²SCAN", "program": "our DFT code", "energy_above_hull_meV_per_atom": 49, "magnetic_order": "none"}, "run_times": {"this_property": ["Our DFT code, r²SCAN single point with Bader charges (4 atoms, 2,268 k-points): 18 s on 4 vCPUs (AMD EPYC)."]}}